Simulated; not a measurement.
{"formula": "Mg4Pt3Au", "space_group": "R-3m", "property": "electric field gradients and quadrupole couplings", "method": {"name": "r²SCAN", "program": "dft", "known_error": "These runs use's own PAW data, which differ from the ground state's."}, "notes": ["The gradients are for atoms at rest. Vzz is the tensor's principal value of largest size. A coupling is the size of eQVzz/h, for the isotope's tabulated quadrupole moment Q (Stone, IAEA, INDC(NDS)-0833, 2021). A site's number counts its element's sites in the structure's order.", "Spin–orbit coupling is left out, which can move the gradients at and beside Pt and Au. In our tests it moved some heavy elements' by next to nothing, and Bi's in Bi₂Se₃ by over half."], "caution": "Some of these results are doubtful; see the notes after them.", "values": {"sites": {"Mg1": {"Vzz_1e21_V_per_m2": -0.24, "asymmetry": 0.0, "isotope": "25Mg", "quadrupole_coupling_size_MHz": 1.17, "highest_NQR_line_MHz": 0.351}, "Mg2": {"Vzz_1e21_V_per_m2": 0.26, "asymmetry": 0.0, "isotope": "25Mg", "quadrupole_coupling_size_MHz": 1.25, "highest_NQR_line_MHz": 0.376}, "Pt1": {"Vzz_1e21_V_per_m2": -1.07, "asymmetry": 0.0}, "Pt2": {"Vzz_1e21_V_per_m2": null}, "Au": {"Vzz_1e21_V_per_m2": 0.86, "asymmetry": 0.0, "Vzz_axis": "along c (towards a neighbouring Mg)", "isotope": "197Au", "quadrupole_coupling_size_MHz": 11.4, "highest_NQR_line_MHz": 5.7}}}, "structure": {"cell": {"a": 4.485, "c": 21.99}, "sites": [["Mg", "6c", 0, 0, 0.1232], ["Mg", "6c", 0, 0, 0.3733], ["Pt", "3a", 0, 0, 0], ["Pt", "6c", 0, 0, 0.2501], ["Au", "3b", 0, 0, 0.5]], "relaxed_in": "r²SCAN", "starting_structure": "a calculated one from the Alexandria database"}, "ground_state": {"method": "r²SCAN", "program": "dft", "energy_above_hull_meV_per_atom": 33, "magnetic_order": "none"}, "notes_on_the_results": {"notes": ["In 10²¹ V/m², Vzz comes out as +0.06 (asymmetry 0.00) at Pt2. That isn't given as a value, since it changes much with the k-points.", "By Löwdin's projections in the DFT code, Au's d orbitals hold 9.82 electrons, and dxy + dx²−y² − (dxz + dyz)/2 − dz² is 0.00, with z along the axis of Vzz. These counts move charge from anions to cations, so they compare only between sites with like neighbours, and to about 0.03 electron. A positive imbalance makes Vzz more positive, but uneven p orbitals, which aren't counted, often outweigh it.", "The gradient at Pt1 is what is left of large parts that cancel.", "The gradient at Au is less sure than the known error says. Those of linear gold(I) were 11 to 38% too small, and those of square-planar gold(III) up to 1.9 mm/s off, most of all where the measured one is near zero.", "At Mg1, Mg2 and Pt1, a coarser mesh of k-points may change the gradient by up to a quarter, or by 0.04 × 10²¹ V/m² where it is small.", "We haven't compared a gradient at Pt1 with measurement, so the known error doesn't cover it.", "The remaining notes are on the crystal's structure and ground state.", "Another structure of this formula, one built by analogy with a form of Pt₃AuZn₄, in space group P4/mmm, lies 26 meV per atom below the crystal."]}, "run_times": {"this_property": ["r²SCAN single point with electric field gradients (8 atoms, 2,916 k-points): 44 s on 4 vCPUs (Intel Xeon).", "r²SCAN single point with electric field gradients on a coarser k-mesh as a check (8 atoms, 1,372 k-points): 21 s on 4 vCPUs (Intel Xeon).", "r²SCAN single point (8 atoms, 864 k-points): 36 s on 4 vCPUs (Intel Xeon).", "Together these used 6.7 vCPU-minutes."]}}